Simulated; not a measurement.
{"material": "amorphous Hf₀.₆Ti₀.₄O₂ on Si", "family": "amorphous insulators on silicon, germanium and other cubic channels", "design": {"channel": "Si", "host": "Hf", "guest": "Ti", "share": 0.4, "nitrogen": 0}, "what": "band alignment of amorphous Hf₀.₆Ti₀.₄O₂ and Si(001), as the mean of 10 stacks", "method": "A stack is periodic, with two abrupt interfaces on Si(001), and has no native oxide, interlayer, hydrogen or fixed charge. The insulator has just enough extra anions to take the electrons of the faces' cut bonds. The insulator was melted and quenched between the faces by the learned potential PET-MAD, with every mass set to 25 u, under restraints that keep the channel whole, its back bonds free of anions, the anions apart and the film unpolarised. Then r²SCAN relaxed it for up to about eight steps at one k-point, with the channel's inner planes held, and lined up the two sides by the potentials at their atoms. The insulator's edges are medians over 6 cells of the glass alone, which PET-MAD quenched and r²SCAN relaxed. They are from PBE0 with 1/ε∞ of exact exchange, in one snapshot of PET-MAD's zero-point and 300 K vibrations. The channel's edges are HSE06's at r²SCAN's lattice, with the valence edge raised as spin–orbit coupling raises r²SCAN's. The code is our DFT code, but for the channel's lattice and spin–orbit shift and the glass's ε∞, which are VASP's. The optical permittivity is from r²SCAN in VASP.", "check_against_measurements": {"summary": "This method failed its check, against internal photoemission from one group on 12 channels and photoemission from seven groups on silicon. Between channels, a change in the insulator's conduction edge over the channel's valence edge was 0.68 eV off (root mean square), where 0.5 was allowed and predicting no change gives 0.70. A change of insulator was 0.69 eV off for electrons, against 0.64, and 0.87 for holes, against 0.92. Without silica, both were about twice as far off as predicting no change. Against internal photoemission, the conduction edges of insulators other than silica lay 0.5 eV too low on silicon, on average, and 0.5 eV too high on germanium. Barriers for holes were 0.7 eV too high on average, and Al₂O₃'s and HfO₂'s on silicon 0.9 to 2.3 eV too high. Nine of the alloy channels weren't compared, SiGe among them. The channel's gap, which the barrier for electrons subtracts, is unchecked, as are the density, the permittivity and the bonds.", "properties": {}}, "caveats": ["The potential feels no long-range field, and it sets where the ions near the interface end up, and so the interface's dipole. Melting eight pairs again in r²SCAN moved their mean barriers by up to 0.7 eV, and the standard errors leave that out.", "A stack has a gap if r²SCAN gives it over 0.3 eV at its one k-point. The others are averaged in, and the mean is unsound if they are the majority.", "By our own rule, a cell is partly crystallised if its cations' strongest Bragg peak is over half a perfect crystal's. Glassy ones have 0.15 to 0.4 of it, and some lie between.", "The hybrid's gaps of these glasses can miss those of real films by about 2 eV either way. Silica's is 9.9 eV against a measured 8.9 (Afanas'ev and Stesmans, 2000)."], "against_photoemission": "This very pair wasn't compared. In the check's HfO₂ on Si, the insulator's conduction edge over the channel's valence edge is 0.65 eV below the median of 3 series of measurements (whose values span 0.1 eV), and the barrier for holes is 1.12 eV above the median of 6 series of measurements (whose values span 0.6 eV). In the check's Hf₀.₇Si₀.₃O₂ on Si, the insulator's conduction edge over the channel's valence edge is 0.37 eV below the median of 2 series of measurements (whose values span 0.5 eV), and the barrier for holes is 1.20 eV above the median of 2 series of measurements (whose values span 0.6 eV). In the check's Hf₀.₉Si₀.₁O₂ on Si, the insulator's conduction edge over the channel's valence edge is 0.25 eV below one group's measured value, and the barrier for holes is 0.63 eV above one group's measured value. This design may miss by another amount.", "percent_of_stacks_with_a_gap": 60.0, "channel_gap_ev": 1.117, "values": {"electron_barrier_ev": 0.725, "hole_barrier_ev": 3.49, "insulator_gap_ev": 5.332, "density_g_cm3": 6.734, "optical_permittivity": 4.366}, "standard_errors_of_sampling": {"electron_barrier_ev": 0.14, "hole_barrier_ev": 0.139, "insulator_gap_ev": 0.13, "density_g_cm3": 0.089, "optical_permittivity": 0.061}, "standard_deviation_between_stacks_ev": 0.385, "with_the_glass_edges_from": {"r2scan": {"electron_barrier_ev": -0.081, "hole_barrier_ev": 2.701}, "hse06": {"electron_barrier_ev": 0.479, "hole_barrier_ev": 3.37}, "dielectric_dependent_pbe0_at_rest": {"electron_barrier_ev": 0.772, "hole_barrier_ev": 3.646}}, "partly_crystallised_but_counted_with_the_rest": {"stacks": "0 of 10", "cells_of_the_glass": "0 of 6"}, "definitions": "The barrier for holes is the channel's valence edge less the insulator's, and that for electrons is the insulator's conduction edge less the channel's. By our own rule, the glass's valence edge passes over one filled level for every 20 anions, which in oxides usually puts it 0.2 to 0.7 eV under the highest, and with nitrogen can put it further. Its conduction edge passes over up to as many empty levels that are spread over fewer than ten atoms.", "run_times": ["r²SCAN and HSE06 on the channel's crystal in our DFT code (8 atoms): 26 s on 16 vCPUs (Intel Xeon).", "melt, quench and vibrations of the glass with PET-MAD, 6 runs (105 atoms): 1,919 to 3,175 s each on 4 vCPUs (AMD EPYC).", "r²SCAN relaxation of the glass in our DFT code, 6 runs (105 atoms): 136 to 359 s each on 16 vCPUs (AMD EPYC).", "levels of the glass in our DFT code, once with HSE06 and twice with dielectric-dependent PBE0, 6 runs (105 atoms): 445 to 846 s each on 16 vCPUs (AMD EPYC, Intel Xeon).", "melt and quench of the insulator on the channel with PET-MAD, 10 runs (215 atoms): 458 to 1,498 s each on 16 vCPUs (AMD EPYC, Intel Xeon).", "r²SCAN relaxation of the stack in our DFT code, 10 runs (215 atoms): 150 to 654 s each on 16 vCPUs (AMD EPYC, Intel Xeon)."]}